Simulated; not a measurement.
{"formula": "Sr3Bi2Se6", "space_group": "R-3m", "property": "effective masses", "method": {"name": "r²SCAN+rVV10 without spin–orbit coupling or phonons, as the bare bands' conductivity masses, averaged over each edge's carriers at 300 K", "program": "The DFT code and BoltzTraP2 26.3.1"}, "notes": ["A carrier's mass is the harmonic mean over directions.", "The distance to the next band is the least at one k-point, among the states within 0.1 eV of the edge.", "Spin–orbit coupling on its heavy atoms can change the masses markedly.", "Values are capped at 50 mₑ. A heavier mass is only rough, and the interpolation's noise can make it far too light.", "The remaining notes are on the crystal's structure and ground state.", "The ground state's two gaps alone don't show whether spin–orbit coupling has inverted the bands.", "Without spin–orbit coupling, the gap in r²SCAN+rVV10 of a compound of Pb, Bi or Po can be far wider than the real one, as it is in PbTe and Bi₂Te₃.", "With spin–orbit coupling a gap in r²SCAN+rVV10 is usually too narrow, unless the bands are inverted, so it needn't be nearer the real one than the gap without."], "caution": "Some of these results are doubtful; see the notes after them.", "values": {"electron_mass_mₑ": 0.35, "electron_masses_by_direction_mₑ": {"in the ab plane": 0.25, "along c": 1.3}, "electron_density_of_states_mass_mₑ": 0.38, "effective_density_of_conduction_states_at_300_K_per_cm3": 5.8e+18, "conduction_bottom_at": "Γ", "distance_to_the_next_conduction_band_eV": 0.02, "hole_mass_mₑ": 0.82, "hole_masses_by_direction_mₑ": {"in the ab plane": 0.55, "along c": "over 50"}, "hole_density_of_states_mass_mₑ": 0.94, "effective_density_of_valence_states_at_300_K_per_cm3": 2.3e+19, "valence_top_at": "Γ", "distance_to_the_next_valence_band_eV": 0.81}, "structure": {"cell": {"a": 4.297, "c": 61.436}, "sites": [["Sr", "3a", 0, 0, 0], ["Sr", "6c", 0, 0, 0.2734], ["Bi", "6c", 0, 0, 0.4541], ["Se", "6c", 0, 0, 0.0896], ["Se", "6c", 0, 0, 0.1888], ["Se", "6c", 0, 0, 0.3633]], "relaxed_in": "r²SCAN+rVV10", "starting_structure": "a calculated one, made by putting other elements into a structure from the Materials Project or the Crystallography Open Database and relaxing it with the learned potential PET-OMat"}, "ground_state": {"method": "r²SCAN+rVV10", "program": "dft", "energy_above_hull_meV_per_atom": 32, "magnetic_order": "none"}, "notes_on_the_results": {"notes": ["Holes, whose edge lies at Γ: 0.55 mₑ in the ab plane and 72 along c, with a harmonic mean of 0.82. Their density-of-states mass, with all bands and valleys, is 0.94 mₑ. At the edge's own wavevector, the next band lies 0.93 eV lower. Among the states within 0.1 eV of the edge, that vertical distance falls to about 0.81 eV."], "on_the_method": {"known_error": "Spin–orbit coupling takes much of this crystal's gap, so these masses can be far off, which our tests don't cover."}}, "run_times": {"this_property": ["r²SCAN+rVV10 single point with band energies (11 atoms, 100 k-points, bands at 24 k-points): 18 s on 4 vCPUs (AMD EPYC).", "r²SCAN+rVV10 single point with band energies, 5 runs (11 atoms, 100 k-points): from 8 s (bands at 46 k-points) to 20 s (bands at 320 k-points) on 16 vCPUs (AMD EPYC), summing to 62 s.", "BoltzTraP2, band interpolation and Boltzmann transport (11 atoms, 3 bands, 150 irreducible k-points): 7 s on 4 vCPUs (AMD EPYC).", "Together these used 18 vCPU-minutes."]}}